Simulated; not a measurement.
{"formula": "K2Ce(NO3)6", "space_group": "P2_1/c", "property": "elastic stiffness", "method": {"name": "r²SCAN, from the stresses under strains of about 1% with the atoms relaxed, at 0 K", "program": "dft", "known_error": "In our tests of r²SCAN on semiconductors and insulators without moments, the bulk modulus was typically 6% from the measured one (167 crystals), and the shear modulus 4%, mostly too high (57)."}, "notes": ["The constants are the independent ones, in Voigt's notation, with x along a and y in the plane of a and b.", "The first three moduli are a polycrystal's, as Hill's means of Reuss's and Voigt's bounds, and they give the sound speeds and the Debye temperature. The hydrostatic bulk modulus is a single crystal's, in the limit of zero pressure. The minimum conductivity is Cahill's estimate of what vibrations alone would carry in the same solid fully disordered, at high temperature, and isn't the crystal's.", "An elastically stable crystal can still have unstable vibrations.", "The remaining notes are on the crystal's structure and ground state.", "The gap in r²SCAN is typically 20 to 30% too narrow, by our tests."], "structure": {"cell": {"a": 8.348, "b": 6.717, "c": 14.871, "beta": 122.29}, "sites": [["K", "4e", 0.3882, 0.2174, 0.3407], ["Ce", "2a", 0, 0, 0], ["N", "4e", 0.1042, 0.7163, 0.8872], ["N", "4e", 0.221, 0.7316, 0.1864], ["N", "4e", 0.3319, 0.2442, 0.0479], ["O", "4e", 0.0171, 0.1449, 0.1604], ["O", "4e", 0.0453, 0.715, 0.122], ["O", "4e", 0.1493, 0.6054, 0.8406], ["O", "4e", 0.1729, 0.7044, 0.9865], ["O", "4e", 0.2418, 0.224, 0.5928], ["O", "4e", 0.2886, 0.0855, 0.9927], ["O", "4e", 0.2976, 0.6133, 0.6748], ["O", "4e", 0.3145, 0.6087, 0.2547], ["O", "4e", 0.4517, 0.1428, 0.5549]], "relaxed_in": "r²SCAN", "starting_structure": "a measured one from the Crystallography Open Database"}, "values": {"bulk_modulus_GPa": 20.8, "shear_modulus_GPa": 9.2, "young_modulus_GPa": 23.9, "poisson_ratio": 0.31, "elastically_stable": true, "elastic_constants_GPa": {"C11": 29.9, "C12": 18.8, "C13": 13.5, "C22": 36.3, "C23": 15.8, "C33": 27.8, "C44": 13.6, "C55": 5.9, "C66": 14.4, "C15": 0.9, "C25": 0.9, "C35": -1.2, "C46": -0.4}, "density_g_per_cm3": 2.78, "hydrostatic_bulk_modulus_GPa": 20.4, "bulk_modulus_bounds_GPa": [20.4, 21.1], "shear_modulus_bounds_GPa": [8.5, 9.8], "universal_anisotropy_index": 0.84, "bulk_over_shear_modulus": 2.27, "young_moduli_along_x_y_z_GPa": [18.7, 21.9, 19.0], "linear_compressibilities_along_x_y_z_per_TPa": [18.0, 8.45, 22.5], "longitudinal_sound_speed_km_per_s": 3.44, "transverse_sound_speed_km_per_s": 1.81, "mean_sound_speed_km_per_s": 2.03, "debye_temperature_K": 257, "minimum_lattice_thermal_conductivity_W_per_m_K": 0.71}, "ground_state": {"method": "r²SCAN", "program": "dft", "energy_above_hull_meV_per_atom": 0, "magnetic_order": "none"}, "run_times": {"this_property": ["r²SCAN relaxation in a fixed cell for the elastic constants, 9 runs (54 atoms, 32 k-points): from 38 s (3 steps) to 3.5 min (6 steps) on 16 vCPUs, summing to 16 min."]}}